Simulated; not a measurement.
{"formula": "Tl4BiCl7", "space_group": "C2/m", "property": "refractive index and optical absorption", "method": {"name": "r²SCAN with spin–orbit coupling, by independent particles, with the shift that would give HSE06's gap without the coupling, and without excitons, local fields or phonons", "program": "dft", "known_error": "In our tests it missed 15 measured gaps of compounds of Tl, Pb or Bi by 0.4 eV on average, mostly too low, and eight refractive indices were 4% too high."}, "notes": ["Each transition is smeared by 0.1 eV, which limits how well an onset is placed.", "Local fields would lower the index and the absorption most for light polarised perpendicular to its layers. In our tests on four layered semiconductors, that index less the one within the layers was 0.2 to 0.6 too high, so a large birefringence may be half the real one, and a small one many times too small or of the wrong sign.", "In our tests on five halides of Tl or Pb, HSE06's gap with the coupling was 0.4 to 1.0 eV narrower than the measured one.", "The remaining notes are on the crystal's structure and ground state.", "Without spin–orbit coupling, the gap in r²SCAN+rVV10 of a compound of Pb, Bi or Po can be far wider than the real one, as it is in PbTe and Bi₂Te₃.", "With spin–orbit coupling a gap in r²SCAN+rVV10 is usually too narrow, so it needn't be nearer the real one than the gap without."], "caution": "Some of these results are doubtful; see the notes after them.", "values": {"refractive_index_at_long_wavelengths": 2.2, "electronic_permittivity": 4.82, "refractive_index_at_589_nm": 2.49, "refractive_index_at_589_nm_by_polarisation": {"at 26° from c": 2.27, "at 40° from a": 2.36, "along b": 2.82}, "birefringence_at_long_wavelengths": 0.15, "birefringence_at_589_nm": 0.548, "abbe_number": null, "onset_of_direct_absorption_at_1_per_μm_eV": 2.14, "onset_above_band_gap_eV": 0.18, "onset_of_direct_absorption_at_10_per_μm_eV": 2.37, "direct_absorption_at_589_nm_per_μm": 0.69, "efficiency_of_an_ideal_solar_cell_0.5_μm_thick_by_direct_absorption_percent": 19.0}, "structure": {"cell": {"a": 19.53, "b": 5.357, "c": 7.191, "beta": 103.87}, "sites": [["Tl", "4i", 0.2983, 0, 0.7816], ["Tl", "4i", 0.4166, 0, 0.3668], ["Bi", "2a", 0, 0, 0], ["Cl", "2b", 0, 0.5, 0], ["Cl", "4i", 0.0765, 0, 0.3634], ["Cl", "4i", 0.124, 0, 0.8915], ["Cl", "4i", 0.2719, 0, 0.3449]], "relaxed_in": "r²SCAN+rVV10", "starting_structure": "a calculated one from the Alexandria database"}, "ground_state": {"method": "r²SCAN+rVV10", "program": "dft", "energy_above_hull_meV_per_atom": 64, "magnetic_order": "none"}, "notes_on_the_results": {"notes": ["Every transition is moved up by 0.37 eV, which without the coupling would make the least direct gap 2.51 eV, as in HSE06. The coupling narrows r²SCAN's least direct gap by 0.51 eV, to 1.63 eV, which the shift makes 2.00 eV. It narrows r²SCAN's band gap by 0.52 eV, and the same change turns the 2.48 eV in HSE06 into 1.96 eV.", "The absorption at 589 nm is rough: near that height above the edge, a sum on this k-mesh without the coupling can give over three times the converged absorption. The absorption that is given below without the coupling is the converged one.", "Some polarisation reaches 1 per μm at 2.10 eV, and at 2.34 eV all of them do, a spread of 0.24 eV. The first polarisation lies along b and the last at 13° from a, 90° apart.", "Up to 9 eV, the mean ε₂, smoothed by 0.1 eV, has peaks of 2.1 at 2.5 eV and 6.1 at 5.7 eV.", "Light of 589 nm lies above the direct gap, so the index there is the real part of a complex one, which we haven't tested and which can change fast with the wavelength. The mean index doesn't rise from 656 nm to 486, where it is 2.38 and 2.10, so it has no Abbe number.", "Sunlight (AM1.5G) offers 15.5 mA/cm² above the band gap of 1.96 eV, of which a film 500 nm thick on a mirror, with no reflection at its front, absorbs 12.5. With only the radiative loss of a perfect absorber with that gap, a film's efficiency would be 19.0%.", "Without the coupling, by the same functional and shift, absorption would reach 1 per μm at 2.73 eV, which is 0.25 eV above its band gap of 2.48 eV; the spread between polarisations would be 1.10 eV; the index at 589 nm would be 2.25; a film's efficiency would be 8.4%."]}, "run_times": {"this_property": ["r²SCAN single point, 2 runs (12 atoms): 6 s (36 k-points) and 11 s (120 k-points) on 4 vCPUs (AMD EPYC).", "r²SCAN single point with band energies (12 atoms, 36 k-points, bands at 80 k-points): 5 s on 16 vCPUs (AMD EPYC).", "r²SCAN single point with band energies, 2 runs (12 atoms, 36 k-points): 7 s (bands at 15 k-points) and 10 s (bands at 30 k-points) on 4 vCPUs (AMD EPYC).", "HSE06 single point with band energies (12 atoms, 36 k-points, bands at 7 k-points): 14 s on 16 vCPUs (AMD EPYC).", "r²SCAN+SOC single point with band energies (12 atoms, 36 k-points, with a search for the band edges over many further k-points): 8 s on 16 vCPUs (AMD EPYC).", "r²SCAN+SOC single point with independent-particle optics (12 atoms, 36 k-points, 972-point k-mesh for the optics, 244 bands): 4.5 min on 16 vCPUs (AMD EPYC).", "r²SCAN single point with independent-particle optics (12 atoms, 36 k-points, 972-point k-mesh for the optics, 122 bands): 43 s on 16 vCPUs (AMD EPYC).", "r²SCAN single point with independent-particle optics (12 atoms, 48 k-points, 122 bands, k·p interpolation between the k-points): 40 s on 4 vCPUs (AMD EPYC).", "Together these used 95 vCPU-minutes."]}}